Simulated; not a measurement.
{"material": "amorphous SiO₂/largely crystalline HfO₂ with an oxide layer of 75% Be and 25% Y", "family": "dipole layers between amorphous silica and largely crystalline hafnia", "design": {"dopant": "Be", "codopant": "Y", "share": 25}, "added_cations_1e14_per_cm2": {"Be": 5.44, "Y": 1.81}, "method": "Learned potentials made this structure. NEP89 quenched the two films, and PET-MAD relaxed them, and then, with every mass set to 25 u, melted the middle of the stack at 5000 K, held it at 3200 K for 4.5 ps, cooled it to 1400 K in 9 ps and then to 100 K, and relaxed it. r²SCAN at 500 eV (PAW, Γ point, dipole correction) then relaxed it for up to 12 steps, towards 0.12 eV/Å. Atoms tagged 0 stayed where the potentials put them, and those tagged 2 moved as one body. The undoped stacks' and crystalline oxides' values were calculated beforehand in the DFT code, with the same PAW files. A threshold shift is the vacuum step of a blank, which is the same stack with a layer of HfO₂, less this stack's.", "check_against_measurements": "This method missed its check: for six elements, differences between mean shifts were 0.32 V off, where 0.25 was allowed and predicting no change gives 0.44. That supports a large change's direction, and not its size. The other quantities are unchecked. No measured shift was compared for Be. Measured with Y alone, in other stacks: −0.14 V for 0.1 nm of its oxide, and −0.22 V for 0.7 nm (Zheng et al., IEEE Transactions on Electron Devices, 2022).", "limits": "There is no silicon channel, gate metal or fixed charge, and the layer was put at the interface by hand. The potentials have no explicit long-range electrostatics. PET-MAD's energies favour large dipoles more than r²SCAN's do, so it probably exaggerates differences between layers. The slab's free faces can set its gap. The melt's height is fixed by an assumed volume for each oxide, which the added thickness mostly repeats.", "note": "This is one small glass. Its step scatters from glass to glass by 0.6 to 1.2 V, depending on the layer, so only the mean of many is a prediction. A state's shares are as the DFT code divides it among the atoms, and another division would give other shares.", "zero_of_the_shifts": "The blank only adds HfO₂ to HfO₂, which should shift nothing, yet its vacuum step lies 0.26 ± 0.05 V from that of the stack with no layer, for an unknown cause. So the zero of these shifts is unsure by about that much, and those from the blank were mostly more negative than the measured ones. This layer's mean shift is negative from the blank and positive from the stack with no layer, so the calculation doesn't show which way it moves a threshold.", "threshold_shift_of_all_cells_V": {"mean": -0.084, "standard_error": 0.073, "cells": 128, "mean_from_the_stack_with_no_layer": 0.18}, "r2SCAN": {"vacuum_step_hafnia_less_silica_eV": -1.479, "slab_gap_eV": 4.202, "highest_filled_state_shares": {"O": 0.94, "Si": 0.02, "Hf": 0.02, "Be": 0.02, "Y": 0.0}, "lowest_empty_state_shares": {"O": 0.39, "Si": 0.0, "Hf": 0.6, "Be": 0.0, "Y": 0.01}, "threshold_shift_V": 0.682, "largest_force_left_eV_per_angstrom": 0.094, "dopants": {"Be": {"effective_coordination_number": 3.18, "oxygen_bond_angstrom": 1.584, "share_of_its_oxygens_on_Si": 0.39, "share_of_its_oxygens_on_Hf": 0.72}, "Y": {"effective_coordination_number": 5.89, "oxygen_bond_angstrom": 2.298, "share_of_its_oxygens_on_Si": 0.2, "share_of_its_oxygens_on_Hf": 0.9}}, "Si_O_Si_bridges": 42, "oxygens_on_one_Si": 12, "O_O_bonds": 0}, "structure_from_the_learned_potentials": {"cell_angstrom": [10.5, 10.5, 28.0], "elements": "O Si O O Si O O O Si O O O Si Si O O Si O O Si Si Si O O O O O O O Si Si O O Si O Si Si O Si O O O O O O O Si O O Si O Si O Si O Si O O O Si O O O Si O O Si Si O O O O O O Hf O O Hf O Hf O Hf O O Hf O O O O O O Hf O O Hf Hf O O Hf O Hf O O O O O O Hf Hf Hf O Hf O Hf Hf O Hf O O O O Hf O O O Hf Hf O O Hf O O O Hf O O Hf O O O Hf O O O O O O Be O Be Y Y O Be O O O O Be Be Be", "tags": "11101001111001111000000001101101110011010000100011111010011010010000101122212222121121212211212111112211211111222112112211221221122212111222122111111111111111111", "positions_angstrom": [[1.587, 9.493, 10.973], [9.908, 7.062, 13.744], [5.918, 6.082, 9.238], [5.727, 4.44, 7.412], [7.033, 6.569, 13.386], [9.86, 3.636, 6.012], [4.069, 10.345, 7.751], [7.402, 7.797, 10.333], [2.258, 0.204, 14.044], [6.824, 3.764, 9.697], [8.832, 4.402, 16.279], [3.89, 1.062, 5.408], [5.192, 7.603, 6.196], [5.987, 0.967, 11.137], [1.292, 4.659, 10.312], [3.152, 5.97, 9.332], [1.536, 6.005, 9.421], [2.062, 2.992, 5.761], [9.553, 6.292, 6.17], [6.739, 4.906, 8.57], [4.602, 10.347, 6.206], [10.162, 10.208, 6.638], [0.714, 2.523, 7.948], [4.682, 3.587, 5.324], [3.867, 2.398, 7.667], [8.591, 6.542, 12.93], [2.866, 9.26, 14.456], [0.279, 1.008, 5.841], [8.831, 2.102, 9.159], [8.475, 8.602, 9.462], [3.622, 2.554, 6.047], [0.881, 7.166, 10.312], [2.45, 0.801, 12.438], [6.043, 8.278, 11.058], [6.201, 0.14, 6.373], [4.479, 6.776, 9.04], [0.399, 8.425, 11.152], [9.095, 3.864, 11.012], [4.22, 1.172, 8.693], [0.594, 1.396, 10.401], [7.399, 4.626, 5.436], [4.439, 8.884, 5.498], [8.222, 4.952, 7.883], [5.248, 6.187, 5.402], [5.538, 1.318, 9.601], [1.017, 6.368, 7.878], [5.783, 4.693, 5.819], [9.318, 7.638, 8.506], [0.258, 7.991, 12.714], [1.893, 4.238, 11.8], [3.073, 0.919, 9.842], [1.903, 0.553, 10.866], [9.396, 8.088, 14.936], [8.778, 4.847, 6.336], [6.168, 9.875, 11.273], [7.301, 9.563, 6.876], [8.658, 9.953, 6.097], [0.695, 3.599, 12.744], [6.117, 7.602, 12.531], [10.303, 7.266, 7.262], [5.023, 1.346, 12.391], [10.142, 0.188, 8.192], [4.367, 7.405, 7.567], [8.042, 2.926, 10.32], [7.586, 9.566, 8.478], [0.325, 8.695, 6.608], [10.347, 1.604, 8.96], [0.586, 2.57, 6.333], [7.366, 1.816, 11.37], [6.732, 8.081, 6.473], [9.551, 9.137, 10.57], [4.697, 7.944, 10.205], [8.701, 9.647, 20.662], [5.202, 6.924, 20.861], [1.702, 8.399, 22.246], [2.76, 8.6, 17.765], [3.444, 2.003, 22.67], [10.448, 0.562, 21.14], [5.195, 4.395, 20.664], [10.448, 5.811, 21.147], [6.905, 5.631, 19.017], [5.204, 8.398, 22.251], [8.441, 2.886, 18.371], [8.576, 9.851, 16.759], [6.95, 0.56, 21.148], [3.869, 4.065, 15.219], [6.947, 2.0, 22.676], [6.222, 4.098, 16.934], [10.452, 9.694, 22.614], [1.7, 6.924, 20.859], [9.272, 1.838, 15.792], [8.71, 4.94, 18.258], [1.698, 1.675, 20.854], [6.802, 8.404, 18.62], [8.696, 3.147, 22.251], [1.617, 10.214, 18.487], [3.43, 0.363, 19.07], [6.693, 2.462, 14.67], [7.361, 2.458, 16.606], [7.793, 0.338, 13.933], [1.696, 3.146, 22.248], [6.955, 9.694, 22.624], [0.156, 5.756, 14.393], [1.401, 3.653, 15.664], [3.451, 7.254, 22.67], [5.132, 9.304, 16.149], [3.311, 5.928, 19.009], [4.933, 4.815, 18.488], [9.348, 10.399, 15.057], [5.539, 5.242, 15.334], [10.448, 1.999, 22.672], [3.449, 5.811, 21.145], [8.7, 6.925, 20.86], [2.894, 2.5, 16.403], [3.622, 8.107, 15.941], [8.698, 1.677, 20.858], [2.338, 5.357, 14.676], [7.415, 0.492, 19.012], [3.454, 9.696, 22.622], [10.453, 7.252, 22.675], [1.768, 0.985, 17.0], [8.696, 9.135, 18.577], [5.207, 9.645, 20.665], [5.2, 1.673, 20.862], [1.995, 6.546, 16.383], [8.702, 8.398, 22.248], [6.949, 5.81, 21.149], [10.475, 5.683, 18.876], [0.25, 8.465, 18.464], [3.449, 0.561, 21.144], [6.939, 4.442, 22.625], [1.706, 9.646, 20.661], [8.289, 6.914, 17.325], [5.196, 3.148, 22.25], [7.013, 6.96, 14.997], [10.14, 0.526, 19.025], [1.591, 6.878, 18.301], [8.69, 4.397, 20.667], [6.953, 7.25, 22.676], [1.696, 4.395, 20.665], [10.011, 3.595, 14.939], [10.441, 4.442, 22.621], [3.444, 4.446, 22.622], [3.772, 3.322, 17.942], [5.285, 6.451, 17.148], [3.328, 1.286, 14.718], [2.415, 5.482, 12.711], [7.741, 1.963, 13.634], [4.036, 6.559, 14.74], [8.717, 1.514, 19.123], [5.399, 10.098, 18.284], [5.565, 0.5, 14.706], [6.335, 5.127, 13.503], [6.723, 6.994, 17.951], [5.814, 1.238, 16.793], [8.958, 2.87, 13.408], [3.084, 3.179, 11.657], [0.686, 0.275, 14.315], [8.249, 7.389, 15.852], [3.626, 1.985, 12.322], [9.774, 3.414, 12.231]]}, "structure_after_r2SCAN": {"cell_angstrom": [10.5, 10.5, 28.0], "elements": "O Si O O Si O O O Si O O O Si Si O O Si O O Si Si Si O O O O O O O Si Si O O Si O Si Si O Si O O O O O O O Si O O Si O Si O Si O Si O O O Si O O O Si O O Si Si O O O O O O Hf O O Hf O Hf O Hf O O Hf O O O O O O Hf O O Hf Hf O O Hf O Hf O O O O O O Hf Hf Hf O Hf O Hf Hf O Hf O O O O Hf O O O Hf Hf O O Hf O O O Hf O O Hf O O O Hf O O O O O O Be O Be Y Y O Be O O O O Be Be Be", "tags": "11101001111001111000000001101101110011010000100011111010011010010000101122212222121121212211212111112211211111222112112211221221122212111222122111111111111111111", "positions_angstrom": [[1.643, 9.56, 10.81], [9.859, 7.51, 13.739], [5.93, 6.104, 9.225], [5.727, 4.44, 7.412], [7.013, 6.961, 13.376], [9.86, 3.636, 6.012], [4.069, 10.345, 7.751], [7.374, 7.879, 10.349], [2.081, 0.654, 13.999], [6.816, 3.786, 9.7], [8.8, 5.098, 16.218], [3.89, 1.062, 5.408], [5.192, 7.603, 6.196], [5.964, 1.103, 11.116], [1.247, 4.724, 10.326], [3.145, 5.993, 9.355], [1.526, 6.05, 9.431], [2.062, 2.992, 5.761], [9.553, 6.292, 6.17], [6.739, 4.906, 8.57], [4.602, 10.347, 6.206], [10.162, 10.208, 6.638], [0.714, 2.523, 7.948], [4.682, 3.587, 5.324], [3.867, 2.398, 7.667], [8.555, 6.991, 12.908], [2.66, 9.751, 14.534], [0.279, 1.008, 5.841], [8.834, 2.126, 9.137], [8.479, 8.616, 9.456], [3.622, 2.554, 6.047], [0.869, 7.221, 10.315], [2.368, 0.93, 12.362], [5.99, 8.418, 10.988], [6.201, 0.14, 6.373], [4.479, 6.776, 9.04], [0.438, 8.539, 11.088], [9.101, 3.937, 10.962], [4.22, 1.172, 8.693], [0.568, 1.442, 10.4], [7.399, 4.626, 5.436], [4.439, 8.884, 5.498], [8.222, 4.952, 7.883], [5.248, 6.187, 5.402], [5.541, 1.393, 9.565], [1.017, 6.368, 7.878], [5.783, 4.693, 5.819], [9.318, 7.638, 8.506], [0.316, 8.292, 12.69], [1.828, 4.417, 11.85], [3.071, 1.026, 9.823], [1.899, 0.629, 10.814], [9.336, 8.62, 14.854], [8.778, 4.847, 6.336], [6.106, 10.009, 11.219], [7.301, 9.563, 6.876], [8.658, 9.953, 6.097], [0.601, 3.868, 12.809], [5.986, 7.81, 12.48], [10.303, 7.266, 7.262], [4.974, 1.527, 12.347], [10.142, 0.188, 8.192], [4.367, 7.405, 7.567], [8.064, 2.969, 10.293], [7.586, 9.566, 8.478], [0.325, 8.695, 6.608], [10.347, 1.604, 8.96], [0.586, 2.57, 6.333], [7.36, 1.905, 11.341], [6.732, 8.081, 6.473], [9.556, 9.199, 10.53], [4.678, 8.011, 10.132], [8.403, 10.485, 20.474], [4.903, 7.762, 20.674], [1.404, 9.236, 22.059], [2.584, 9.289, 17.688], [3.145, 2.841, 22.483], [10.15, 1.4, 20.953], [4.896, 5.233, 20.477], [10.15, 6.649, 20.96], [6.632, 6.398, 18.87], [4.905, 9.236, 22.064], [8.236, 3.633, 18.262], [8.184, 10.28, 16.537], [6.651, 1.398, 20.96], [3.816, 4.552, 15.151], [6.649, 2.838, 22.488], [6.072, 4.71, 16.925], [10.153, 10.532, 22.426], [1.401, 7.762, 20.671], [9.01, 2.321, 15.873], [8.463, 5.665, 18.113], [1.4, 2.512, 20.667], [6.53, 9.127, 18.571], [8.397, 3.985, 22.064], [1.36, 10.928, 18.282], [3.128, 1.176, 18.896], [6.534, 2.853, 14.79], [6.972, 2.911, 16.75], [7.663, 0.852, 13.854], [1.398, 3.984, 22.06], [6.656, 10.532, 22.436], [0.088, 6.202, 14.38], [1.367, 4.125, 15.624], [3.153, 8.092, 22.483], [4.988, 9.871, 16.071], [3.068, 6.714, 18.858], [4.664, 5.561, 18.383], [9.18, 10.96, 14.983], [5.393, 5.803, 15.271], [10.15, 2.837, 22.484], [3.151, 6.649, 20.958], [8.402, 7.762, 20.672], [3.01, 2.993, 16.35], [3.515, 8.573, 15.924], [8.4, 2.515, 20.671], [2.201, 5.805, 14.616], [7.113, 1.376, 18.611], [3.155, 10.534, 22.435], [10.154, 8.09, 22.488], [1.65, 1.55, 16.724], [8.429, 9.771, 18.402], [4.908, 10.483, 20.478], [4.901, 2.511, 20.674], [1.852, 7.144, 16.298], [8.404, 9.236, 22.061], [6.65, 6.648, 20.962], [10.2, 6.472, 18.743], [-0.006, 9.215, 18.234], [3.15, 1.398, 20.957], [6.641, 5.28, 22.438], [1.407, 10.483, 20.474], [8.066, 7.678, 17.271], [4.897, 3.986, 22.063], [6.915, 7.53, 14.921], [9.873, 1.295, 18.831], [1.338, 7.594, 18.142], [8.392, 5.235, 20.48], [6.655, 8.088, 22.489], [1.398, 5.233, 20.477], [9.92, 4.042, 15.036], [10.143, 5.28, 22.434], [3.146, 5.283, 22.435], [3.521, 4.074, 17.902], [5.066, 7.156, 17.006], [3.202, 1.825, 14.415], [2.32, 5.747, 12.663], [7.62, 2.475, 13.753], [3.88, 7.059, 14.639], [8.517, 2.265, 18.931], [5.013, 10.733, 18.151], [5.393, 0.961, 14.591], [6.379, 5.498, 13.6], [6.49, 7.723, 17.858], [5.069, 1.996, 16.687], [8.78, 3.42, 13.495], [3.034, 3.381, 11.793], [0.508, 0.821, 14.227], [8.094, 8.131, 15.773], [3.536, 2.175, 12.481], [9.68, 3.733, 12.291]]}, "run_times": ["melt and quench of 2 cells with the learned potential PET-MAD, 64 runs (161 atoms): 2,073 to 7,025 s each on 4 vCPUs (AMD EPYC, Intel Xeon).", "r²SCAN relaxation, 128 runs (161 atoms): 112 to 794 s each on 16 vCPUs (AMD EPYC, Intel Xeon).", "HSE06 single point, 4 runs (161 atoms): 350 to 705 s each on 16 vCPUs (AMD EPYC, Intel Xeon)."]}